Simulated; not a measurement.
{"formula": "YScTi2Ge2", "space_group": "P4mm", "property": "magnetic moments under pressure", "method": {"name": "r²SCAN, from cells of slightly less and more volume with the shape and atoms relaxed, at 0 K", "program": "dft", "known_error": "In our tests of r²SCAN on three strongly magnetic metals, the net moment's fall with pressure was within 12% of the measured one in two of them, but three times too small in YFe₂, and in 29 crystals whose d ln m/d ln V was 1 or more, another meta-GGA found no magnetic order in half, and typically differed by a factor of two in the rest."}, "notes": ["The remaining notes are on the crystal's structure and ground state.", "r²SCAN can give a metal moments that are too large, or that the real one lacks, and can choose the wrong order."], "values": {"log_moment_slope_with_log_volume": 0.46, "hydrostatic_bulk_modulus_GPa": 96.6}, "structure": {"cell": {"a": 3.978, "c": 7.55}, "sites": [["Y", "1a", 0, 0, 0], ["Sc", "1b", 0.5, 0.5, 0.3071], ["Ti", "2c", 0.5, 0, 0.6427], ["Ge", "1a", 0, 0, 0.3944], ["Ge", "1b", 0.5, 0.5, 0.8931]], "relaxed_in": "r²SCAN", "starting_structure": "a calculated one from the Open Quantum Materials Database"}, "ground_state": {"method": "r²SCAN", "program": "dft", "energy_above_hull_meV_per_atom": 13, "magnetic_order": "antiferromagnetic"}, "notes_on_the_results": {"notes": ["With 2% less and more volume (steps of 0.02 in ln V), and the shape and atoms relaxed, in the same magnetic order, the pressure changes by +2.02 and −1.85 GPa, which is a bulk modulus of 96.6 GPa. Each 1% of volume changes a by 0.33% and c by 0.34%.", "The integral of the spin density's size, which is 0.47 μB per atom, changes by −0.91% when squeezed and by +0.93% when stretched, so d ln m/d ln V is 0.46."]}, "run_times": {"this_property": ["r²SCAN relaxation in a fixed cell, 5 runs (12 atoms, 392 k-points, spin-polarised): from 22 s (1 step) to 43 s (4 steps) on 16 vCPUs, summing to 2.9 min."]}}